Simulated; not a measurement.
{"property": "core-level binding energies and their shifts (XPS)", "surface": "hydroxylated anatase TiO₂(001), with 4.7 terminal OH per nm²", "species": "AlCl3 (aluminium trichloride), adsorbed whole. Its Al is bonded to 1 O of the surface. It accepts 3 hydrogen bonds.", "structure_from": "r²SCAN+rVV10 in our DFT code relaxed it, after a search with a learned potential. It's the lowest structure found in which the adsorbate stays whole, and its reactions, which may lead lower, weren't searched for. In that functional it lies at -2.22 eV from the clean slab and the free adsorbate.", "series": ["Core levels after adsorption of the methylaluminium chlorides on hydroxylated anatase TiO₂(001), with 4.7 terminal OH per nm², changing the number of Cl", "Core levels after adsorption of compounds of Al on hydroxylated anatase TiO₂(001), with 4.7 terminal OH per nm², changing the ligands", "Core levels after adsorption of the compounds MCl3 on hydroxylated anatase TiO₂(001), with 4.7 terminal OH per nm², changing the central atom M", "Core levels after adsorption of AlCl3 on hydroxylated crystalline oxides, changing the oxide", "Core levels after adsorption of AlCl3 on anatase TiO₂(001), changing how the surface is ended"], "slab": "The slab was cut from the bulk crystal, with 4 trilayers, of which the lowest 2 are held. Split water has opened every third row of its Ti–O–Ti bridges, at places that were sought with the learned potential PET-MAD and ranked in r²SCAN+rVV10. Its back has the same ending, which is held too. Here its cell has 12 H, 78 O, 36 Ti, Al and 3 Cl in all, on 1.28 nm², which makes 0.78 of the added species per nm². The spacing of the opened rows is this cell's, and the slab leaves out the real clean face's reconstruction. One OH in six gives no hydrogen bond.", "definition": "A binding energy is the energy that takes one electron out of that atom's core shell, with the other electrons relaxed and the nuclei held, as in the main line of an X-ray photoelectron spectrum (XPS). It counts from the clean face's vacuum level, with the substrate's own lines held where they are on the clean face, as spectra are aligned in practice. A measured spectrum counts from the sample's Fermi level, and so lies several eV lower, so it's the distances between the lines here, the substrate's included, that compare with one. A shift is this line less the other, so that a positive one is a higher binding energy. Its initial-state part is the change in the depth of the shell's Kohn–Sham level without a hole, and its final-state part is the rest, which is negative where the hole is better screened. Satellites, multiplets and vibrations are left out.", "method": "Plane-wave PAW DFT in VASP 6.6.1, in r²SCAN, HSE06 and PBEsol, all on that one structure, with a cutoff of 450 eV, real-space projectors, Gaussian smearing of 0.05 eV, a shifted 2×2 mesh, and the Coulomb kernel cut off across the vacuum. The PAW files are H, O, Ti_sv, Al_GW and Cl_GW. Each energy is the difference of two self-consistent total energies, with and without the hole (ΔSCF). The hole is spherical and has no spin, and the rest of the core is frozen. The runs have no spin. The electron leaves the slab. Our own classical correction turns the thin slab, with a hole in every cell, into a thick solid with one hole. It treats the hole as a charge in a layered dielectric (after Komsa and Pasquarello, Phys. Rev. Lett. 110, 095505, 2013), whose permittivity is the slab's own answer to a field in r²SCAN. With a hole the bands' fillings are held, with few or no empty bands, so VASP's warnings of too few bands and of their order are expected. The energy is minimised until a step gains under 3 meV, or for at most 16 steps (twice, if those still gain over 30), in PBEsol from the ground state's orbitals, and then in each other functional from the last one's. That aims at the state which grows out of the ground state, though where the hole pulls an empty level down, electrons can drift into it. HSE06 took one point of that mesh, plus r²SCAN's change from there to the whole mesh. Charges are Bader's, from critic2, and count the hole's own. They're only a rough guide to a shift, since a hole makes its atom's basin swell, and the border between two atoms of one element moves easily. So a species' gain of Bader electrons overstates what the hole draws from the slab, most of all where its atom is bonded to the surface. A bond here is a distance within about 0.4 Å of the sum of two covalent radii.", "scale": "The calculation gives only differences, so each functional is made to match one measured line of each element, which no shift depends on: Al 2p3/2 at 72.7 eV from the Fermi level in aluminium (as given by Preobrajenski et al., 2021), with HSE06 made to match r²SCAN on AlCl3 gas instead; Cl 2p3/2 at 207.39 eV in HCl gas (as given by Beach, 1985); O 1s at 539.9 eV in H2O gas (as given by Ozaki et al., 2016); Ti 2p3/2 at 453.8 eV from the Fermi level in titanium (as given by the X-Ray Data Booklet), with HSE06 made to match r²SCAN on TiCl4 gas instead. ", "known_errors": "Our lab check was on OH, water and small molecules on oxides, half of them on TiO₂. r²SCAN missed 14 measured shifts between two lines of one element in one sample by 0.30 eV on average, or 11% of their mean size (HSE06 by 0.31 eV and PBEsol by 0.29 eV), and by 1.1 at most, and had the right sign in 14 of the 14 of 0.2 eV or more. It missed 4 distances between lines of unlike elements by 0.34 eV on average, or 0.16% (HSE06 by 0.26 eV and PBEsol by 0.53 eV), and by 0.5 at most. That met our own marks. It had no case like this one, with such a species on this sort of substrate, so these values' errors may be larger. The scale of Al and Ti is set in a metallic crystal, and carries over to other materials less well. On such scales r²SCAN's binding energies of gases were off from measurements by -0.1 to +0.1 eV for Sn, -1.2 to -0.3 eV for Ti, -1.1 to -0.3 eV for Cr, +0.3 to +0.4 eV for Fe and +0.2 to +0.9 eV for Co (at most 0.3%), and no other element was tested. A distance between such a line and another element's has that error too, and shifts between like compounds should be surer. On the molecules by which we chose the PAW files, r²SCAN's shifts differed on average from those of all-electron PySCF, whose whole core relaxes, by 0.15 eV for Al (6%; 6 molecules; 0.09 eV in the final-state part alone), 0.09 eV for Cl (3%; 7 molecules; 0.03 eV in the final-state part alone), 0.03 eV for O (2%; 8 molecules; 0.05 eV in the final-state part alone) and 0.09 eV for Ti (3%; 3 molecules; 0.10 eV in the final-state part alone). In tests on a few insulators and semiconductors, a line moved by 0.03 eV on average and 0.16 at most with the holes twice as far apart, at the same coverage (21 holes, in PBEsol); by 0.03 eV on average and 0.10 at most with a thicker slab (9 holes, in PBEsol); by 0.01 eV on average and 0.08 at most with a finer k-mesh (15 holes, in PBEsol); by 0.03 eV on average and 0.13 at most with a cutoff of 600 eV and exact projectors (9 holes, in r²SCAN). Between our thin slabs of one compound, the distance of the substrate's own lines from each other varies by up to about 0.4 eV (0.7 in SrTiO₃). No shift of a surface species from a free molecule was checked against measurements, and such a one also has the error of the face's vacuum level. The lines are for this coverage, and include the field of the species in the other cells. In three PBEsol tests outside metals, a quarter of the coverage moved a line by 0.14 to 0.37 eV, or 14 to 27% of the species' change to the vacuum level. A line also depends on its structure: bonds 0.02 Å shorter moved one molecule's Hf 4f by 0.22 eV.", "substrate": {"about": "Its own lines are of a hole on one atom near the clean slab's middle, which is only 5 Å under its outermost atoms, moved by their initial-state shifts to the mean of that element's atoms there.", "binding_energy_eV": {"Ti 2p3/2": {"r²SCAN": 463.5, "HSE06": 463.84, "PBEsol": 463.03}, "O 1s": {"r²SCAN": 535.65, "HSE06": 535.76, "PBEsol": 535.69}}, "standard_deviation_of_those_atoms'_levels_in_r²SCAN_eV": {"Ti": 0.06, "O": 0.12}, "electronic_permittivity_in_the_slab's_middle_in_r²SCAN": 5.7, "change_of_the_vacuum_level_from_the_clean_face's_in_r²SCAN_eV": 0.74}, "lines": [{"line": "Al 2p3/2", "atom": "Al1", "which_is": "Al in AlCl3, bonded to 3 Cl, and to O of the surface", "atoms_like_it_with_itself": 1, "bond_lengths_ang": {"Cl": [2.13, 2.13, 2.13], "surface O": [1.81]}, "height_over_the_clean_face's_outermost_heavy_atom_ang": 1.7, "binding_energy_eV": {"r²SCAN": 80.23, "HSE06": 80.21, "PBEsol": 79.98}, "shifts": [{"from": "free AlCl3's Al bonded to 3 Cl", "eV": {"r²SCAN": -2.41, "HSE06": -2.43, "PBEsol": -2.43}, "initial-state_part_in_r²SCAN_eV": -1.2, "final-state_part_in_r²SCAN_eV": -1.21}], "in_r²SCAN": {"bader_charge_without_and_with_the_hole_e": [2.41, 2.66], "species'_gain_of_bader_electrons_with_the_hole": 0.17, "correction_for_the_hole's_images_already_included_eV": 2.9}}, {"line": "Cl 2p3/2", "atom": "Cl2", "which_is": "Cl in AlCl3, bonded to Al", "atoms_like_it_with_itself": 3, "bond_lengths_ang": {"Al": [2.13]}, "hydrogen_bonds": ["accepted from O, 2.27 Å from the H"], "height_over_the_clean_face's_outermost_heavy_atom_ang": 2.0, "binding_energy_eV": {"r²SCAN": 204.37, "HSE06": 204.38, "PBEsol": 204.39}, "shifts": [{"from": "free AlCl3's Cl bonded to Al", "eV": {"r²SCAN": -2.06, "HSE06": -2.05, "PBEsol": -2.05}, "initial-state_part_in_r²SCAN_eV": -0.86, "final-state_part_in_r²SCAN_eV": -1.2}], "in_r²SCAN": {"bader_charge_without_and_with_the_hole_e": [-0.79, 0.03], "species'_gain_of_bader_electrons_with_the_hole": 0.1, "range_of_the_like_atoms'_initial-state_shifts_from_this_one_eV": [-0.11, 0.0], "correction_for_the_hole's_images_already_included_eV": 2.92}}, {"line": "O 1s", "atom": "O3", "which_is": "surface O bonded to H and Ti, and to Al of the species", "atoms_like_it_with_itself": 1, "bond_lengths_ang": {"H": [1.04], "Ti": [1.9], "species Al": [1.81]}, "hydrogen_bonds": ["donated to O, 1.43 Å from the H"], "height_over_the_clean_face's_outermost_heavy_atom_ang": 0.0, "binding_energy_eV": {"r²SCAN": 537.28, "HSE06": 537.33, "PBEsol": 537.23}, "shifts": [{"from": "the substrate's own line", "eV": {"r²SCAN": 1.63, "HSE06": 1.57, "PBEsol": 1.55}, "initial-state_part_in_r²SCAN_eV": 0.37, "final-state_part_in_r²SCAN_eV": 1.26}], "in_r²SCAN": {"bader_charge_without_and_with_the_hole_e": [-1.41, -0.85], "correction_for_the_hole's_images_already_included_eV": 2.6}}], "agreement_of_the_functionals": {"shifts_whose_sign_they_agree_on": 3, "shifts_whose_sign_they_disagree_on": 0, "their_mean_span": "0.04 eV, or 2% of the shifts' mean size"}, "clean_face's_top_atoms'_binding_energies_in_r²SCAN_eV": ["O bonded to H and Ti, 0.1 Å deep: 536.17", "O bonded to H and Ti, 0.1 Å deep: 536.97", "O bonded to 2 Ti, 0.9 Å deep: 535.73", "O bonded to 3 Ti, 1.9 Å deep: 535.79", "O bonded to 3 Ti, 3.5 Å deep: 535.63"], "structure": {"about": "In Å, with z along the outward normal. The atoms with lines are numbered, and the rest of the species and the slab's nearest atoms follow.", "cell_ang": [[11.325, 0.0, 0.0], [0.0, 11.325, 0.0], [0.0, 0.0, 24.0]], "atoms": ["Al1 0.00 0.00 0.00", "Cl2 -1.79 -1.12 0.30", "O3 -0.01 0.51 -1.74", "Cl 1.77 -1.16 0.27", "Cl 0.03 1.84 1.06", "H -0.01 1.54 -1.83", "Ti -0.01 -0.55 -3.32", "H 3.23 0.08 -0.95", "H -3.25 0.08 -0.95", "H 0.02 3.19 -0.91", "O -0.01 2.97 -1.86", "O 1.87 -0.28 -3.71", "O -1.89 -0.28 -3.71", "O -0.01 -2.19 -2.70", "O 3.70 0.47 -1.71", "O -3.73 0.47 -1.71", "O -0.01 -0.20 -5.26"]}, "run_times": ["the ground state of a slab in VASP, in PBEsol and then r²SCAN, with its answer to a field (130 atoms): 1,163 s on 16 vCPUs (AMD EPYC).", "the ground state of a slab in VASP, in PBEsol and then r²SCAN and then HSE06 (130 atoms): 3,328 s on 16 vCPUs (AMD EPYC).", "a core hole of a slab in VASP, in PBEsol and then r²SCAN, 3 runs (130 atoms): 821 to 894 s each on 16 vCPUs (AMD EPYC, Intel Xeon).", "a core hole of a slab in VASP, in PBEsol and then r²SCAN and then HSE06, 3 runs (130 atoms): 2,589 to 2,818 s each on 16 vCPUs (AMD EPYC)."]}